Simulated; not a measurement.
{"formula": "Li3AgPu2Se6", "space_group": "C2/m", "property": "relaxed structure and formation energy", "method": {"name": "r²SCAN", "program": "dft", "known_error": "On compounds of Pa to Cm in our tests, with or without rVV10, it missed over 50 measured formation enthalpies by 0.07 to 0.08 eV per atom and 147 volumes by 2.2% on average."}, "notes": ["A learned potential took the relaxation's first steps, and DFT finished it. No distortion of lower symmetry was looked for, except any that an order of spins or orbitals brings, so the crystal may be unstable against one.", "The values with spin–orbit coupling rest on a further run, with no atom moved and the spins started along c. All the others leave it out. With Pa to Cm we haven't tested the coupling's effect on the formation energy against measurement, and it can differ much between functionals and between programs.", "The hull is built from a list of measured and predicted phases of these elements, in the same method. Most of those were relaxed by a learned potential and then loosely by DFT, which in a few left the potential's cell as it was.", "In our tests the cohesive energies of 22 transition metals missed by 0.4 eV per atom on average, and a compound carries its elements' errors in proportion.", "In our tests the cohesive energies of Th to Cm missed by up to 1 eV per atom.", "The density takes Pu's mass number as 244.", "A label such as Li1 counts that element's sites, in the structure's order.", "Our list of phases has no other structure of this formula, so none was compared.", "A partly filled 5f shell has several states in r²SCAN, and a calculation can end in one that is up to 0.1 eV per atom above the lowest, with another gap and another ranking of the magnetic orders.", "The moments on plutonium are the spins alone, without the orbital moment, which opposes the spin and is usually as large or larger. The real moments on plutonium, and their order, may be quite different, or they may vanish. With five 5f electrons plutonium's real moment is about 1 μB at most, and with six it is zero, so a larger spin here doesn't mean a larger real moment.", "Plutonium has no stable isotope, so this crystal is radioactive.", "r²SCAN can choose the wrong magnetic order, or give one to a crystal that really has none."], "caution": "Some of these results are doubtful; see the notes after them.", "values": {"formation_energy_eV_per_atom": -1.358, "energy_above_hull_meV_per_atom": 26, "cohesive_energy_eV_per_atom": 3.79, "band_gap_eV": 0.23, "gap_is_direct": false, "least_direct_gap_eV": 0.35, "density_g_per_cm3": 6.61, "volume_Å3_per_atom": 22.85, "magnetic_order": "antiferromagnetic", "kind_of_order_is_decided_in_this_method": true, "net_moment_μB_per_formula_unit": 0.0, "formation_energy_with_spin_orbit_eV_per_atom": -1.367, "band_gap_with_spin_orbit_eV": 0.24, "dimensions_of_bonding": 3, "is_polar": false, "nearest_neighbours_Å": {"Li–Se": 2.73, "Pu–Se": 2.82, "Ag–Se": 2.89}, "neighbours": {"Li1": "6 Se (2 at 2.73 and 4 at 2.87 Å) [LiSe₆ octahedron, angles 86 to 94°]", "Li2": "6 Se (2 at 2.81, 2 at 2.82 and 2 at 2.86 Å) [LiSe₆ octahedron, angles 88 to 94°]", "Ag": "6 Se (4 at 2.89 and 2 at 2.94 Å) [AgSe₆ octahedron]", "Pu": "6 Se (4 at 2.82 and 2 at 2.83 Å) [PuSe₆ octahedron]", "Se1": "3 Li (1 at 2.73 and 2 at 2.82 Å), 2 Pu at 2.83 Å and 1 Ag at 2.94 Å", "Se2": "3 Li (1 at 2.81, 1 at 2.86 and 1 at 2.87 Å), 2 Pu at 2.82 Å and 1 Ag at 2.89 Å"}, "shortest_distances_of_other_pairs_Å": {"Li–Ag": 3.96, "Li–Pu": 3.96, "Li–Li": 4.0}, "lowest_mixture_of_other_formulas": [{"formula": "PuSe2", "space_group": "P2_1/c", "share_of_atoms": 0.5, "formation_energy_eV_per_atom": -1.661, "structure_is_by_analogy": true}, {"formula": "Li2Se", "space_group": "Fm-3m", "share_of_atoms": 0.375, "formation_energy_eV_per_atom": -1.429, "structure_is_from": "the Materials Project"}, {"formula": "Ag2Se", "space_group": "P2_12_12_1", "share_of_atoms": 0.125, "formation_energy_eV_per_atom": -0.132, "structure_is_from": "the Materials Project"}], "energy_above_that_mixture_meV_per_atom": 26}, "structure": {"cell": {"a": 6.962, "b": 12.21, "c": 6.872, "beta": 110.17}, "sites": [["Li", "2a", 0, 0, 0], ["Li", "4g", 0, 0.3362, 0], ["Ag", "2d", 0, 0.5, 0.5], ["Pu", "4h", 0, 0.1659, 0.5], ["Se", "4i", 0.241, 0, 0.7592], ["Se", "8j", 0.2459, 0.1713, 0.249]], "relaxed_in": "r²SCAN", "before_relaxation": {"source": "a calculated one from the Alexandria database", "space_group": "C2/m", "cell": {"a": 6.972, "b": 12.045, "c": 6.861, "beta": 109.83}, "sites": [["Li", "2a", 0, 0, 0], ["Li", "4g", 0, 0.3381, 0], ["Ag", "2d", 0, 0.5, 0.5], ["Pu", "4h", 0, 0.1669, 0.5], ["Se", "4i", 0.2426, 0, 0.757], ["Se", "8j", 0.2439, 0.1709, 0.2458]]}}, "notes_on_the_results": {"notes": ["Through its 6 Se, each Li shares edges with 6 Li, 2 Ag and 4 Pu, and corners with 2 Ag and 4 Pu. Through its 6 Se, Ag shares edges with 6 Li and 6 Pu, and corners with 6 Li. Through its 6 Se, Pu shares edges with 6 Li, 3 Ag and 3 Pu, and corners with 6 Li.", "The formation energy is relative to bcc Li, fcc Ag, distorted δ-Pu (not its usual form, antiferromagnetic in r²SCAN, unlike the real metal) and trigonal Se.", "Its gap is called direct or indirect in the zone of the magnetic cell, which is twice as large as the crystal's primitive cell and folds its bands. r²SCAN puts the filled 5f levels of plutonium too high and the empty ones too low, so the real gap may be much wider than r²SCAN's.", "Spin–orbit coupling changes the gap by at most a third, and on average narrows the direct gaps by under a third of the least one, so the bands are taken not to be inverted by it. Its band edges weren't searched for again with spin–orbit coupling, so its gap with that may be too wide.", "A run with spin–orbit coupling can settle in several states, so it was started both afresh and from the saved density of a run without the coupling. The start from the density gives the values with the coupling, since it ended 11 meV per Pu atom below the fresh start, which had a gap of 0.21 eV. These starts can't rule out a still lower state. Each run that read the density was on the DFT code, and its time includes a repeat of the run that saved it."]}, "run_times": {"relaxation_and_ground_state": ["The learned potential PET-OMat, first guess at the structure, which DFT may not use (12 atoms): 9 s on 4 vCPUs (AMD EPYC).", "r²SCAN single point, 4 runs (12 atoms, spin-polarised): from 85 s (36 k-points) to 5.8 min (80 k-points, light settings) on 4 vCPUs (Intel Xeon), summing to 12 min.", "r²SCAN single point, 17 runs (spin-polarised): from 36 s (12 atoms, 96 k-points, light settings) to 17 min (48 atoms, 36 k-points, light settings) on 16 vCPUs, summing to 36 min.", "r²SCAN relaxation (12 atoms, 80 k-points, spin-polarised, 8 steps): 2.0 min on 16 vCPUs (Intel Xeon).", "r²SCAN single point with band energies, 3 runs (24 atoms, spin-polarised): from 47 s (24 k-points, bands at 10 k-points) to 2.9 min (80 k-points, bands at 76 k-points) on 16 vCPUs, summing to 5.6 min.", "r²SCAN+SOC single point with band energies, 2 runs (24 atoms, 24 k-points, bands at 10 k-points): 9.0 to 13 min each on 16 vCPUs (Intel Xeon).", "Together these used 18 vCPU-hours."]}}